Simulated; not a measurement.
{"formula": "C14H34CuN4O18S2", "space_group": "P-1", "property": "relaxed structure and formation energy", "method": {"name": "r²SCAN+rVV10", "program": "dft", "known_error": "On molecular and organic crystals with hydrogen in our tests, none with a Hubbard U, it put 14 formation energies 0.1 eV per atom below their measured enthalpies, and made volumes 5% too small, on average. Its competing phases and elements may have used any of our builds. Put on one zero, their energies agreed within 0.13 meV per atom in nine of ten, but about one magnetic run in fifty ended in another state."}, "notes": ["The hull is built from a list of measured and predicted phases of these elements, in the same method. Most of those were relaxed by a learned potential and then loosely by DFT, which in a few left the potential's cell as it was.", "In our tests the cohesive energies of 22 transition metals missed by 0.4 eV per atom on average, and a compound carries its elements' errors in proportion.", "The formation energy leaves out zero-point energy, which matters with so much hydrogen, and in our tests those of compounds rich in N–H bonds lay 0.06 to 0.19 eV per atom below their measured enthalpies.", "The cohesive energy is relative to free atoms, and not to free molecules.", "An organic compound can lie far above the hull and still keep, since its bonds change only over high barriers.", "The groups are judged by their atoms' distances, and leave out bonds to metals.", "A label such as N1 counts that element's sites, in the structure's order.", "The formation energy is relative to N₂ molecules, H₂ molecules, fcc Cu, graphite, O₂ molecules and orthorhombic S₈.", "Our list of phases has no other structure of this formula, so none was compared.", "r²SCAN binds monovalent Cu in oxides too weakly against divalent Cu and the metal, by about 0.1 eV for each Cu atom in our test against measurement. So it makes Cu₂O unstable against CuO and Cu, though the real one is stable.", "Without a U, the gap in r²SCAN+rVV10 of a compound with moments on an open d shell can be several times too narrow.", "r²SCAN+rVV10 can choose the wrong magnetic order, or give one to a crystal that really has none."], "caution": "Some of these results are doubtful; see the notes after them.", "values": {"formation_energy_eV_per_atom": -0.697, "energy_above_hull_meV_per_atom": 115, "cohesive_energy_eV_per_atom": 4.37, "band_gap_eV": 1.55, "gap_is_direct": true, "least_direct_gap_eV": 1.55, "density_g_per_cm3": 1.76, "volume_Å3_per_atom": 8.7, "magnetic_order": "ferromagnetic", "kind_of_order_is_decided_in_this_method": false, "net_moment_μB_per_formula_unit": 1.0, "covalent_groups_of_non_metals_per_formula_unit": {"C7H7N2": 2, "H2O": 10, "SO4": 2}, "dimensions_of_bonding": 0, "is_polar": false, "nearest_neighbours_Å": {"H–O": 0.97, "N–H": 1.03, "H–C": 1.08, "N–C": 1.33, "O–S": 1.47, "Cu–O": 1.97}, "neighbours": {"N1 and N2": "1 H at 1.03 to 1.04 Å and 2 C at 1.33 to 1.38 Å (C–N–C 109°)", "H1, H7, H14 and H16": "1 O at 0.97 to 0.98 Å, facing 1 O at 1.76 to 1.83 Å (O–H···O 163 to 166°)", "H2, H3, H8, H9, H15 and H17": "1 O at 0.98 to 1.00 Å, facing 1 O at 1.62 to 1.74 Å (O–H···O 168 to 173°)", "H4, H5, H6, H11 and H12": "1 C at 1.08 Å", "H10": "1 N at 1.03 Å, facing 1 O at 1.84 Å (N–H···O 151°)", "H13": "1 N at 1.04 Å, facing 1 O at 1.67 Å (N–H···O 173°)", "Cu": "6 O (2 at 1.97, 2 at 1.98 and 2 at 2.34 Å) [CuO₆ octahedron, uneven bonds]", "C1, C2, C3 and C5": "1 H at 1.08 Å and 2 C at 1.39 to 1.41 Å (C–C–C 116 to 122°)", "C4 and C6": "1 N at 1.38 Å and 2 C at 1.39 to 1.40 Å", "C7": "1 H at 1.08 Å and 2 N at 1.33 Å (N–C–N 110°)", "O1 and O3": "2 H at 0.99 to 1.00 Å (105 to 107° apart) and 1 Cu at 1.97 to 1.98 Å", "O2 and O7": "2 H at 0.97 to 0.98 Å (104 to 106° apart)", "O4, O6, O8 and O9": "1 S at 1.47 to 1.50 Å", "O5": "2 H at 0.98 Å (105° apart) and 1 Cu at 2.34 Å", "S": "4 O at 1.47 to 1.50 Å"}, "lowest_mixture_of_other_formulas": [{"formula": "H2O", "space_group": "R-3", "share_of_atoms": 0.288, "formation_energy_eV_per_atom": -1.067, "structure_is_from": "the Materials Project"}, {"formula": "NH4HCO3", "space_group": "Pccn", "share_of_atoms": 0.274, "formation_energy_eV_per_atom": -0.965, "structure_is_from": "the Materials Project"}, {"formula": "(NH4)4(CO3)(HCO3)2·H2O", "space_group": "Fmm2", "share_of_atoms": 0.253, "formation_energy_eV_per_atom": -0.915, "structure_is_from": "the Materials Project"}, {"formula": "C", "share_of_atoms": 0.144}, {"formula": "CuS2", "space_group": "Pnnm", "share_of_atoms": 0.041, "formation_energy_eV_per_atom": -0.214, "structure_is_from": "the Materials Project"}], "energy_above_that_mixture_meV_per_atom": 115}, "structure": {"cell": {"a": 6.647, "b": 8.076, "c": 12.057, "alpha": 84.6, "beta": 80.49, "gamma": 86.82}, "sites": [["N", "2i", 0.2599, 0.8743, 0.6757], ["N", "2i", 0.3211, 0.8048, 0.5028], ["H", "2i", -0.0129, 0.5551, 0.8341], ["H", "2i", 0.0316, 0.6952, 0.9773], ["H", "2i", 0.0692, 0.7098, 0.1034], ["H", "2i", 0.0954, 0.42, 0.5594], ["H", "2i", 0.1365, 0.2124, 0.7196], ["H", "2i", 0.1586, 0.3428, 0.3636], ["H", "2i", 0.2142, 0.5364, 0.8534], ["H", "2i", 0.2225, 0.9499, 0.1537], ["H", "2i", 0.2149, 0.1392, 0.1101], ["H", "2i", 0.252, 0.8697, 0.7619], ["H", "2i", 0.2641, 0.0514, 0.3203], ["H", "2i", 0.3636, 0.6255, 0.64], ["H", "2i", 0.3583, 0.729, 0.4364], ["H", "2i", 0.3988, 0.0481, 0.8601], ["H", "2i", 0.4131, 0.8669, 0.9162], ["H", "2i", 0.4024, 0.329, 0.9846], ["H", "2i", 0.4313, 0.3778, 0.1017], ["Cu", "1a", 0, 0, 0], ["C", "2i", 0.1423, 0.2927, 0.5431], ["C", "2i", 0.1647, 0.178, 0.6336], ["C", "2i", 0.1773, 0.2481, 0.4315], ["C", "2i", 0.2252, 0.0168, 0.6079], ["C", "2i", 0.2376, 0.087, 0.406], ["C", "2i", 0.2624, 0.972, 0.4965], ["C", "2i", 0.3183, 0.7506, 0.6106], ["O", "2i", -0.0092, 0.7597, 0.0451], ["O", "2i", 0.0949, 0.6134, 0.8579], ["O", "2i", 0.1286, 0.0416, 0.1312], ["O", "2i", 0.1729, 0.596, 0.2092], ["O", "2i", 0.3168, 0.9513, 0.8882], ["O", "2i", 0.4023, 0.8202, 0.1998], ["O", "2i", 0.3953, 0.2838, 0.0635], ["O", "2i", 0.4122, 0.5879, 0.3424], ["O", "2i", 0.4656, 0.4519, 0.8537], ["S", "2i", 0.3793, 0.6381, 0.2262]], "relaxed_in": "r²SCAN+rVV10", "before_relaxation": {"source": "a measured one from the Crystallography Open Database", "space_group": "P-1", "cell": {"a": 6.829, "b": 8.131, "c": 12.344, "alpha": 85.43, "beta": 81.44, "gamma": 85.44}, "sites": [["N", "2i", 0.2457, 0.861, 0.668], ["N", "2i", 0.3205, 0.8002, 0.4982], ["H", "2i", 0.018, 0.566, 0.832], ["H", "2i", 0.057, 0.712, 0.979], ["H", "2i", 0.087, 0.712, 0.08], ["H", "2i", 0.099, 0.39, 0.563], ["H", "2i", 0.119, 0.191, 0.707], ["H", "2i", 0.187, 0.331, 0.384], ["H", "2i", 0.192, 0.542, 0.843], ["H", "2i", 0.198, 0.971, 0.146], ["H", "2i", 0.201, 0.121, 0.109], ["H", "2i", 0.229, 0.848, 0.738], ["H", "2i", 0.287, 0.06, 0.341], ["H", "2i", 0.336, 0.637, 0.622], ["H", "2i", 0.351, 0.733, 0.435], ["H", "2i", 0.361, 0.034, 0.861], ["H", "2i", 0.389, 0.9, 0.906], ["H", "2i", 0.408, 0.31, 0.999], ["H", "2i", 0.424, 0.344, 0.095], ["Cu", "1a", 0, 0, 0], ["C", "2i", 0.1421, 0.2838, 0.548], ["C", "2i", 0.1547, 0.1668, 0.6337], ["C", "2i", 0.1888, 0.2459, 0.4381], ["C", "2i", 0.2171, 0.007, 0.605], ["C", "2i", 0.25, 0.0871, 0.4096], ["C", "2i", 0.2642, 0.9678, 0.4959], ["C", "2i", 0.3082, 0.7412, 0.6013], ["O", "2i", 0.0261, 0.76, 0.0339], ["O", "2i", 0.105, 0.6043, 0.8464], ["O", "2i", 0.134, 0.0452, 0.1243], ["O", "2i", 0.1932, 0.5967, 0.2003], ["O", "2i", 0.3078, 0.9688, 0.8807], ["O", "2i", 0.3885, 0.8237, 0.2069], ["O", "2i", 0.4025, 0.2774, 0.065], ["O", "2i", 0.4167, 0.5881, 0.3354], ["O", "2i", 0.4606, 0.437, 0.8544], ["S", "2i", 0.3859, 0.6439, 0.2235]]}}, "measured": ["The calculation began from the structure of COD 7054639 (Kammoun et al., New J. Chem., 2015, doi:10.1039/C4NJ02195A)."], "notes_on_the_results": {"notes": ["DFT reaches this structure both by itself and after a learned potential has taken the relaxation's first steps. No distortion of lower symmetry was looked for, except any that an order of spins or orbitals brings, so the crystal may be unstable against one.", "The lowest orders that were compared lie within 1 meV per magnetic atom of each other, so in this method the crystal would order only below about 10 K, if at all, unless other pairs of spins couple more strongly.", "Its volume ends 6% smaller than in the measured structure from which it began. The calculation leaves out thermal and zero-point expansion.", "The strongest bonds, judged by their lengths, form separate CuO₆H₁₂, C₇H₇N₂, SO₄ and H₂O groups, and the shortest contact between those is H–O at 1.62 Å. Between atoms other than H it is O–O at 2.62 Å.", "The magnetic order is undecided, since the lowest states are too close to rank with confidence.", "The band gap is direct, at Γ. Both edges of the gap belong to the minority spin. The conduction bands are as low at the zone-boundary point k = (0.5, 0, 0), to within 0.01 eV. Here k is in the reciprocal axes of the conventional cell."]}, "run_times": {"relaxation_and_ground_state": ["The learned potential PET-MAD, first guess at the structure, which DFT may not use (73 atoms): 57 s on 4 vCPUs (AMD EPYC).", "r²SCAN+rVV10 single point, 15 runs: from 6 s (73 atoms, 18 k-points, light settings) to 40 s (146 atoms, 12 k-points, spin-polarised, light settings) on 16 vCPUs, summing to 6.2 min.", "r²SCAN+rVV10 relaxation, 5 runs (spin-polarised): from 43 s (73 atoms, 72 k-points, 2 steps) to 3.9 min (146 atoms, 36 k-points, 2 steps) on 16 vCPUs, summing to 9.6 min.", "r²SCAN+rVV10 single point with band energies, 2 runs (73 atoms, 72 k-points, spin-polarised): 73 s (bands at 96 k-points) and 2.5 min (bands at 47 k-points) on 16 vCPUs.", "Together these used 5.3 vCPU-hours."]}}